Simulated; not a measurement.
{"series": "The ions of RuClₙ(CO)2, in the gas", "what_changes": "the number of Cl ligands, n", "about": "These values are gathered from the members' own records, and the series may have further members that aren't given here. A pair of members is compared in the methods that have both. The methods disagree on it if two put it in opposite orders, each by more than any stated margin, and it's otherwise too close to tell if one is within that margin. Signs are counted likewise. A percentage is null where the mean size is within the margin. Agreement between methods doesn't show that they're right.", "quantities": [{"quantity": "the vertical ionisation energy, in eV", "methods_and_checks": ["Single points in PySCF, in a triple-zeta basis with diffuse functions (quadruple zeta for CCSD(T)), on ωB97X-D3(BJ) structures, with a shared spin–orbit shift and, unless the value is vertical, zero-point energy. A member may never have been made. The check that follows covers only the members that are marked as within it. On 24 measured vertical ionisation energies of transition metals' compounds (d⁰ and d¹⁰ halides and oxides, metallocenes and two carbonyls), ωB97M-V is off by a mean of 0.22 eV (2.3%), which passes the limit of 5% that was set beforehand, as do its trends."], "members": [{"member": "Ru(CO)2", "ωB97M-V": 7.45, "PBE0-D3(BJ)": 7.56, "r²SCAN-D4": 7.63, "B2GP-PLYP-D3(BJ)": 7.89, "CCSD(T)": 7.74}, {"member": "RuCl2(CO)2", "ωB97M-V": 9.68, "PBE0-D3(BJ)": 9.51, "r²SCAN-D4": 9.36, "B2GP-PLYP-D3(BJ)": 9.53, "CCSD(T)": 9.63}], "agreement": {"margin": 0.05, "all methods": {"on_each_member's_sign": {"agree": 2, "disagree": 0}, "on_each_pair's_order": {"agree": 1, "disagree": 0}}, "PBE0-D3(BJ) against ωB97M-V": {"on_each_member's_sign": {"agree": 2, "disagree": 0}, "on_each_pair's_order": {"agree": 1, "disagree": 0}, "mean_difference": -0.03, "mean_absolute_difference_as_percent_of_the_mean_size": 1.6, "mean_absolute_difference_in_changes_between_members_as_percent_of_their_mean_size": 12.6}, "r²SCAN-D4 against ωB97M-V": {"on_each_member's_sign": {"agree": 2, "disagree": 0}, "on_each_pair's_order": {"agree": 1, "disagree": 0}, "mean_difference": -0.07, "mean_absolute_difference_as_percent_of_the_mean_size": 2.9, "mean_absolute_difference_in_changes_between_members_as_percent_of_their_mean_size": 22.4}, "B2GP-PLYP-D3(BJ) against ωB97M-V": {"on_each_member's_sign": {"agree": 2, "disagree": 0}, "on_each_pair's_order": {"agree": 1, "disagree": 0}, "mean_difference": 0.145, "mean_absolute_difference_as_percent_of_the_mean_size": 3.4, "mean_absolute_difference_in_changes_between_members_as_percent_of_their_mean_size": 26.5}, "CCSD(T) against ωB97M-V": {"on_each_member's_sign": {"agree": 2, "disagree": 0}, "on_each_pair's_order": {"agree": 1, "disagree": 0}, "mean_difference": 0.12, "mean_absolute_difference_as_percent_of_the_mean_size": 2.0, "mean_absolute_difference_in_changes_between_members_as_percent_of_their_mean_size": 15.2}}}, {"quantity": "the adiabatic ionisation energy, in eV", "methods_and_checks": ["Single points in PySCF, in a triple-zeta basis with diffuse functions (quadruple zeta for CCSD(T)), on ωB97X-D3(BJ) structures, with a shared spin–orbit shift and, unless the value is vertical, zero-point energy. A member may never have been made. Each ion has the lowest form that any start reached. Other isomers weren't searched for, and may lie lower. The check that follows covers only the members that are marked as within it. On 23 measured adiabatic ionisation energies of transition metals' compounds (small oxides, carbonyls, Cp compounds and three monofluorides), ωB97M-V is off by a mean of 0.22 eV (2.9%), which passes the limit of 5% that was set beforehand, as do its trends."], "members": [{"member": "Ru(CO)2", "note": "ωB97M-V is 0.42 eV from CCSD(T) for this value, so the main value is unsure.", "ωB97M-V": 7.21, "PBE0-D3(BJ)": 7.44, "r²SCAN-D4": 7.6, "B2GP-PLYP-D3(BJ)": 7.82, "CCSD(T)": 7.63}, {"member": "RuCl2(CO)2", "note": "The methods disagree on the spin of RuCl2(CO)2⁺: the quartet is lower in ωB97M-V, by up to 0.07 eV. The relaxed RuCl2(CO)2⁺ is taken as the doublet in every method.", "ωB97M-V": 9.38, "PBE0-D3(BJ)": 9.33, "r²SCAN-D4": 9.31, "B2GP-PLYP-D3(BJ)": 9.41, "CCSD(T)": 9.44}], "agreement": {"margin": 0.05, "all methods": {"on_each_member's_sign": {"agree": 2, "disagree": 0}, "on_each_pair's_order": {"agree": 1, "disagree": 0}}, "PBE0-D3(BJ) against ωB97M-V": {"on_each_member's_sign": {"agree": 2, "disagree": 0}, "on_each_pair's_order": {"agree": 1, "disagree": 0}, "mean_difference": 0.09, "mean_absolute_difference_as_percent_of_the_mean_size": 1.7, "mean_absolute_difference_in_changes_between_members_as_percent_of_their_mean_size": 12.9}, "r²SCAN-D4 against ωB97M-V": {"on_each_member's_sign": {"agree": 2, "disagree": 0}, "on_each_pair's_order": {"agree": 1, "disagree": 0}, "mean_difference": 0.16, "mean_absolute_difference_as_percent_of_the_mean_size": 2.8, "mean_absolute_difference_in_changes_between_members_as_percent_of_their_mean_size": 21.2}, "B2GP-PLYP-D3(BJ) against ωB97M-V": {"on_each_member's_sign": {"agree": 2, "disagree": 0}, "on_each_pair's_order": {"agree": 1, "disagree": 0}, "mean_difference": 0.32, "mean_absolute_difference_as_percent_of_the_mean_size": 3.9, "mean_absolute_difference_in_changes_between_members_as_percent_of_their_mean_size": 26.7}, "CCSD(T) against ωB97M-V": {"on_each_member's_sign": {"agree": 2, "disagree": 0}, "on_each_pair's_order": {"agree": 1, "disagree": 0}, "mean_difference": 0.24, "mean_absolute_difference_as_percent_of_the_mean_size": 2.9, "mean_absolute_difference_in_changes_between_members_as_percent_of_their_mean_size": 16.6}}}, {"quantity": "the adiabatic electron affinity, in eV", "methods_and_checks": ["Single points in PySCF, in a triple-zeta basis with diffuse functions (quadruple zeta for CCSD(T)), on ωB97X-D3(BJ) structures, with a shared spin–orbit shift and, unless the value is vertical, zero-point energy. A member may never have been made. Each ion has the lowest form that any start reached. Other isomers weren't searched for, and may lie lower. The check that follows covers only the members that are marked as within it. On 36 measured adiabatic electron affinities of transition metals' compounds (mostly oxides and carbonyls, with only two halides), ωB97M-V is off by a mean of 0.20 eV (9.8%), which passes the limit of 12% that was set beforehand, as do its trends."], "members": [{"member": "Ru(CO)2", "ωB97M-V": 1.18, "PBE0-D3(BJ)": 1.37, "r²SCAN-D4": 1.5, "B2GP-PLYP-D3(BJ)": 1.38, "CCSD(T)": 1.32}, {"member": "RuCl2(CO)2", "ωB97M-V": 3.25, "PBE0-D3(BJ)": 3.2, "r²SCAN-D4": 3.16, "B2GP-PLYP-D3(BJ)": 3.32, "CCSD(T)": 3.29}], "agreement": {"margin": 0.05, "all methods": {"on_each_member's_sign": {"agree": 2, "disagree": 0}, "on_each_pair's_order": {"agree": 1, "disagree": 0}}, "PBE0-D3(BJ) against ωB97M-V": {"on_each_member's_sign": {"agree": 2, "disagree": 0}, "on_each_pair's_order": {"agree": 1, "disagree": 0}, "mean_difference": 0.07, "mean_absolute_difference_as_percent_of_the_mean_size": 5.4, "mean_absolute_difference_in_changes_between_members_as_percent_of_their_mean_size": 11.6}, "r²SCAN-D4 against ωB97M-V": {"on_each_member's_sign": {"agree": 2, "disagree": 0}, "on_each_pair's_order": {"agree": 1, "disagree": 0}, "mean_difference": 0.115, "mean_absolute_difference_as_percent_of_the_mean_size": 9.3, "mean_absolute_difference_in_changes_between_members_as_percent_of_their_mean_size": 19.8}, "B2GP-PLYP-D3(BJ) against ωB97M-V": {"on_each_member's_sign": {"agree": 2, "disagree": 0}, "on_each_pair's_order": {"agree": 1, "disagree": 0}, "mean_difference": 0.135, "mean_absolute_difference_as_percent_of_the_mean_size": 6.1, "mean_absolute_difference_in_changes_between_members_as_percent_of_their_mean_size": 6.3}, "CCSD(T) against ωB97M-V": {"on_each_member's_sign": {"agree": 2, "disagree": 0}, "on_each_pair's_order": {"agree": 1, "disagree": 0}, "mean_difference": 0.09, "mean_absolute_difference_as_percent_of_the_mean_size": 4.1, "mean_absolute_difference_in_changes_between_members_as_percent_of_their_mean_size": 4.8}}}, {"quantity": "the peak of the total cross section for ionisation by electrons, in Å²", "methods_and_checks": ["The binary-encounter-Bethe (BEB) model, on PySCF's Hartree–Fock orbitals with its threshold moved to DFT's ionisation energy, or on G₀W₀'s levels from ωB97X-D3(BJ). Both have core potentials beyond Ne. On 1 measured peak cross section of a transition metal's compound, BEB on Hartree–Fock's levels is off by 0.30 Å² (2.0%), but that is too few to judge."], "members": [{"member": "Ru(CO)2", "BEB on Hartree–Fock's levels": 11.6, "BEB on G₀W₀'s levels": 13.5}, {"member": "RuCl2(CO)2", "BEB on Hartree–Fock's levels": 15.5, "BEB on G₀W₀'s levels": 17.9}], "agreement": {"BEB on G₀W₀'s levels against BEB on Hartree–Fock's levels": {"on_each_member's_sign": {"agree": 2, "disagree": 0}, "on_each_pair's_order": {"agree": 1, "disagree": 0}, "mean_difference": 2.15, "mean_absolute_difference_as_percent_of_the_mean_size": 15.9, "mean_absolute_difference_in_changes_between_members_as_percent_of_their_mean_size": 12.8}}}, {"quantity": "the mean static electronic polarisability, in Å³", "methods_and_checks": ["ωB97M-V without its VV10 term, in PySCF, with all electrons in x2c-TZVPPall and diffuse functions. The polarisability is the electronic part alone, from the dipole in small static fields. The check that follows covers only the members that are marked as within it. On 16 measured polarisabilities (of hydrides, halides, three metallocenes and OsO4), ωB97M-V is off by a mean of 0.31 Å³ (3.6%), which passes the limit of 6% that was set beforehand, as do its trends."], "members": [{"member": "Ru(CO)2", "ωB97M-V": 10.3}, {"member": "RuCl2(CO)2", "ωB97M-V": 14.2}]}]}